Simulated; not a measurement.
{"formula": "Cr(SO4)F", "space_group": "C2/c", "property": "electronic permittivity and Born charges", "method": {"name": "HSE06 perturbation theory, with the ions held, on the structure from r²SCAN+U (U = 1 eV on Cr), in its magnetic order", "program": "dft", "known_error": "In our tests of HSE06 on 15 magnetic insulators, beside four in which it gave no value or didn't finish, the electronic permittivity was typically 6% from the measured one, and no crystal's mean error was much over 10%, except in two compounds of Eu, whose values were 20 and 51% too high."}, "notes": ["The indices and the reflectance, at normal incidence, hold well below the gap and above the vibrations, and the polarisability is by Clausius and Mossotti's relation. A single permittivity is a mean over directions, and the single index and the reflectance follow from the mean electronic permittivity. The principal indices are listed lowest first, and the birefringence is their spread.", "Tensors have x along a and y in the plane of a and b, and a Born tensor is that of the atom at its site's listed position, with a row for each direction of the field. An element's sites are numbered in the structure's order.", "The structure's stability wasn't tested in HSE06.", "The remaining notes are on the crystal's structure and ground state.", "In our tests on oxides, the gap in r²SCAN with a U missed measured ones by 0.5 eV on average, and was about as often too wide as too narrow.", "r²SCAN+U can choose the wrong magnetic order, or give one to a crystal that really has none."], "caution": "The crystal's structure or ground state is in some doubt; see the notes after the results.", "structure": {"cell": {"a": 7.241, "b": 7.049, "c": 7.232, "beta": 119.74}, "sites": [["Cr", "4c", 0.25, 0.25, 0], ["S", "4e", 0, 0.1339, 0.25], ["O", "8f", 0.0982, 0.2609, 0.1619], ["O", "8f", 0.1642, 0.0163, 0.4221], ["F", "4e", 0, 0.6636, 0.25]], "relaxed_in": "r²SCAN+U (U = 1 eV on Cr)", "starting_structure": "a calculated one, made by putting other elements into a structure from the Materials Project or the Crystallography Open Database and relaxing it with the learned potential PET-OMat"}, "values": {"electronic_permittivity": 2.98, "refractive_index": 1.73, "principal_refractive_indices": [1.698, 1.709, 1.774], "birefringence": 0.077, "reflectance_below_the_gap": 0.071, "electronic_polarisability_Å3_per_formula_unit": 7.61, "electronic_permittivity_tensor": [[3.08, 0, -0.12], [0, 2.92, 0], [-0.12, 0, 2.95]], "born_charges_e": [{"site": "Cr", "mean": 3.72, "tensor": [[3.92, 0.47, -0.04], [0.94, 3.33, -0.05], [0.01, 0.42, 3.9]]}, {"site": "S", "mean": 4.44, "tensor": [[4.56, 0, -0.18], [0, 4.38, 0], [-0.32, 0, 4.39]]}, {"site": "O1", "mean": -1.78, "tensor": [[-2.56, -0.83, 0.96], [-0.78, -1.36, 0.4], [0.98, 0.42, -1.43]]}, {"site": "O2", "mean": -1.69, "tensor": [[-1.15, 0.56, -0.44], [0.56, -2.19, 0.94], [-0.4, 0.94, -1.72]]}, {"site": "F", "mean": -1.23, "tensor": [[-1.06, 0, -0.82], [0, -0.62, 0], [-0.84, 0, -2.0]]}]}, "ground_state": {"method": "r²SCAN+U", "program": "dft", "energy_above_hull_meV_per_atom": 0, "magnetic_order": "antiferromagnetic"}, "notes_on_the_results": {"notes": ["The remaining notes are on the crystal's structure and ground state.", "In rougher runs, whose k-points may differ, another magnetic order lies only 2.3 meV per Cr above the one that is given, and has a gap in r²SCAN+U that is about 0.4 eV narrower."]}, "run_times": {"this_property": ["HSE06 single point (14 atoms, 18 k-points, spin-polarised): 10 s on 16 vCPUs (AMD EPYC).", "HSE06 DFPT permittivity and Born charges with their ground state (14 atoms, 18 k-points, further k-points of its own for the field's response, spin-polarised): 4.4 min on 16 vCPUs (AMD EPYC).", "Together these used 73 vCPU-minutes."]}}